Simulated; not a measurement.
{"formula": "RbCdFe2Br8", "space_group": "C2/m", "property": "Bader charges", "method": {"name": "r²SCAN+U+rVV10 (U = 2.5 eV on Fe), with Bader's analysis of the density", "program": "our DFT code", "known_error": "In our tests on over 100 crystals, our DFT code's and VASP's mean charges of an element differed by 0.01 e in the median, and by about 0.3 e at most, in perchlorates, where our DFT code's match a calculation with all the electrons."}, "notes": ["Sites are numbered by element in the order of the structure's list, and are given only where an element's atoms differ by 0.05 e or more.", "A Bader charge is not an oxidation state: in a salt it's usually smaller, and in an alloy it also counts how the atoms share the space.", "Our own script averages the atoms' charges, and gives any maximum of the density on a bond between two like atoms of a non-metal or metalloid to those atoms.", "Electrons between the atoms, as in an electride, count as an atom's unless the density has a maximum there.", "The remaining notes are on the crystal's structure and ground state.", "r²SCAN+U+rVV10 can choose the wrong magnetic order, or give one to a crystal that really has none."], "caution": "The crystal's structure or ground state is in some doubt; see the notes after the results.", "values": {"mean_charges_e": {"Rb": 0.88, "Cd": 1.1, "Fe": 1.33, "Br": -0.58}, "charges_of_unlike_sites_e": {"Br1": -0.53, "Br2": -0.61, "Br3": -0.59}, "mean_basin_volumes_Å3": {"Rb": 30.1, "Cd": 17.0, "Fe": 13.4, "Br": 38.1}}, "structure": {"cell": {"a": 10.877, "b": 7.553, "c": 9.698, "beta": 100.12}, "sites": [["Rb", "2a", 0, 0, 0], ["Cd", "2c", 0, 0, 0.5], ["Fe", "4i", 0.3949, 0, 0.7184], ["Br", "4i", 0.2519, 0, 0.4985], ["Br", "4i", 0.3163, 0, 0.9302], ["Br", "8j", 0.0359, 0.2505, 0.7133]], "relaxed_in": "r²SCAN+U+rVV10 (U = 2.5 eV on Fe)", "starting_structure": "a calculated one from the Alexandria database"}, "ground_state": {"method": "r²SCAN+U+rVV10", "program": "our DFT code", "energy_above_hull_meV_per_atom": 94, "magnetic_order": "ferromagnetic", "kind_of_order_is_decided_in_this_method": false}, "notes_on_the_results": {"notes": ["The basins leave out 4% of the cell, where the density is under 0.001 electrons per bohr³.", "The remaining notes are on the crystal's structure and ground state.", "The magnetic order is undecided, since the lowest states are too close to rank with confidence.", "The ground state's Fermi level lies about 0.2 eV above a gap of about 0.7 eV, with 1 electron between them for every 12 atoms, and about 0.2 eV below a gap of about 1.3 eV, with 1 hole between them for every 12 atoms.", "The crystal comes out as a metal with its U, which suits insulators: a U favours moments, and an order of charges or orbitals that would open a gap can be missed."]}, "run_times": {"this_property": ["Our DFT code, r²SCAN+U+rVV10 single point with Bader charges (12 atoms, 256 k-points, spin-polarised): 2.0 min on 16 vCPUs (Intel Xeon)."]}}